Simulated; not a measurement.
{"formula": "Cs3PuNb2O8", "space_group": "P-3m1", "property": "band gap", "method": {"name": "HSE06, without phonons or spin–orbit coupling", "program": "dft", "known_error": "We have no test on such magnets, and in our tests on four magnetic dioxides of actinides HSE06 missed the measured gap by 0.3 eV on average."}, "notes": ["Whether the gap is direct is judged in the zone of the magnetic cell, which is twice as large as the crystal's primitive cell and folds its bands.", "Spin–orbit coupling, which is left out, splits a partly filled f shell, and may change this gap markedly.", "The remaining notes are on the crystal's structure and ground state.", "A partly filled 5f shell has several states in r²SCAN, and a calculation can end in one that is up to 0.1 eV per atom above the lowest, with another gap and another ranking of the magnetic orders.", "r²SCAN puts the filled 5f levels of plutonium too high and the empty ones too low, so the real gap may be much wider than r²SCAN's, as it was by 1.5 to 2 eV in our tests of three dioxides.", "r²SCAN can choose the wrong magnetic order, or give one to a crystal that really has none."], "caution": "The crystal's structure or ground state is in some doubt; see the notes after the results.", "structure": {"cell": {"a": 6.397, "c": 8.366}, "sites": [["Cs", "1a", 0, 0, 0], ["Cs", "2d", "1/3", "2/3", 0.2925], ["Pu", "1b", 0, 0, 0.5], ["Nb", "2d", "1/3", "2/3", 0.7388], ["O", "2d", "1/3", "2/3", 0.9529], ["O", "6i", 0.1734, 0.8266, 0.6648]], "relaxed_in": "r²SCAN", "starting_structure": "a calculated one from the Alexandria database"}, "values": {"band_gap_eV": 3.52, "gap_type": "direct", "least_direct_gap_eV": 3.52, "band_gap_with_spin_orbit_eV": null}, "ground_state": {"method": "r²SCAN", "program": "dft", "energy_above_hull_meV_per_atom": 6, "band_gap_eV": 1.18, "band_gap_with_spin_orbit_eV": 0.97, "magnetic_order": "antiferromagnetic", "kind_of_order_is_decided_in_this_method": false}, "notes_on_the_results": {"notes": ["HSE06 with spin–orbit coupling isn't set up here for magnets. The change that the coupling makes in r²SCAN would leave a gap of 3.31 eV, but what it does to this partly filled shell there needn't hold in HSE06.", "The remaining notes are on the crystal's structure and ground state.", "The ground state's moments on plutonium are the spins alone, without the orbital moments that spin–orbit coupling brings. The real moments on plutonium, and their order, may be quite different, or they may vanish.", "The magnetic order is undecided, since the lowest states are too close to rank with confidence.", "The gap depends on the order: in r²SCAN and on the same k-points, another state, with a net moment of 5.0 μB per formula unit, has a gap that is 0.14 eV narrower.", "A distortion to a lower symmetry strains the crystal by up to 0.4% and shifts atoms by up to 0.04 Å, which is averaged out in the structure that is given."]}, "run_times": {"this_property": ["HSE06 single point with band energies, 2 runs (28 atoms, 18 k-points, bands at 6 k-points, spin-polarised): 6.9 to 10 min each on 32 vCPUs.", "PBEsol+U single point, 2 runs (28 atoms, 8 k-points, spin-polarised): 45 s to 2.0 min each on 4 vCPUs (Intel Xeon).", "PBEsol+U search for the lowest filling of the orbitals (28 atoms, 8 k-points, spin-polarised, light settings): 3.3 min on 4 vCPUs (AMD EPYC).", "Together these used 9.6 vCPU-hours."]}}